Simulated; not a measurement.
{"material": "amorphous Ta₀.₈La₀.₂O₂.₃ on Ge", "family": "amorphous insulators on silicon, germanium and other cubic channels", "design": {"channel": "Ge", "host": "Ta", "guest": "La", "share": 0.2, "nitrogen": 0}, "what": "one periodic stack of amorphous Ta₀.₈La₀.₂O₂.₃ and Ge(001), with two interfaces", "formula": "La7Ta29Ge88O99", "method": "A stack is periodic, with two abrupt interfaces on Ge(001), and has no native oxide, interlayer, hydrogen or fixed charge. The insulator has just enough extra anions to take the electrons of the faces' cut bonds. The insulator was melted and quenched between the faces by the learned potential PET-MAD, with every mass set to 25 u, under restraints that keep the channel whole, its back bonds free of anions, the anions apart and the film unpolarised. Then r²SCAN relaxed it for up to about eight steps at one k-point, with the channel's inner planes held, and lined up the two sides by the potentials at their atoms. The insulator's edges are medians over 6 cells of the glass alone, which PET-MAD quenched and r²SCAN relaxed. They are from PBE0 with 1/ε∞ of exact exchange, in one snapshot of PET-MAD's zero-point and 300 K vibrations. The channel's edges are HSE06's at r²SCAN's lattice, with the valence edge raised as spin–orbit coupling raises r²SCAN's. The code is our DFT code, but for the channel's lattice and spin–orbit shift and the glass's ε∞, which are VASP's.", "check_against_measurements": {"summary": "This method failed its check, against internal photoemission from one group on 12 channels and photoemission from seven groups on silicon. Between channels, a change in the insulator's conduction edge over the channel's valence edge was 0.68 eV off (root mean square), where 0.5 was allowed and predicting no change gives 0.70. A change of insulator was 0.69 eV off for electrons, against 0.64, and 0.87 for holes, against 0.92. Without silica, both were about twice as far off as predicting no change. Against internal photoemission, the conduction edges of insulators other than silica lay 0.5 eV too low on silicon, on average, and 0.5 eV too high on germanium. Barriers for holes were 0.7 eV too high on average, and Al₂O₃'s and HfO₂'s on silicon 0.9 to 2.3 eV too high. Nine of the alloy channels weren't compared, SiGe among them. The channel's gap, which the barrier for electrons subtracts, is unchecked, as are the density, the permittivity and the bonds.", "properties": {}}, "caveats": ["The potential feels no long-range field, and it sets where the ions near the interface end up, and so the interface's dipole. Melting eight pairs again in r²SCAN moved their mean barriers by up to 0.7 eV, and the standard errors leave that out.", "A stack has a gap if r²SCAN gives it over 0.3 eV at its one k-point. The others are averaged in, and the mean is unsound if they are the majority.", "By our own rule, a cell is partly crystallised if its cations' strongest Bragg peak is over half a perfect crystal's. Glassy ones have 0.15 to 0.4 of it, and some lie between.", "The hybrid's gaps of these glasses can miss those of real films by about 2 eV either way. Silica's is 9.9 eV against a measured 8.9 (Afanas'ev and Stesmans, 2000)."], "this_stack": {"electron_barrier_ev": 2.061, "hole_barrier_ev": 3.011, "r2scan_gap_at_one_k_point_ev": 0.686}, "mean_of_all_stacks": {"electron_barrier_ev": 2.191, "hole_barrier_ev": 2.88, "percent_with_a_gap": 100.0}, "partly_crystallised": false, "strongest_bragg_peak_of_the_cations": 0.234, "mean_atom_of_the_channel_faces": {"bonds_to_insulator_anions": 2.125, "bonds_to_insulator_cations": 0.0, "bonds_along_the_face": 0.0, "share_with_under_four_bonds": 0.0}, "largest_force_left_ev_angstrom": 0.097, "quench_ps": 13.8, "structure_from_learned_potential": {"lattice_angstrom": [[11.361, 0.0, 0.0], [0.0, 11.361, 0.0], [0.0, 0.0, 32.801]], "sites_fractional": [["Ge", 0.9805, 0.9738, 0.432], ["Ge", 0.2668, 0.2663, 0.4327], ["Ge", 0.0264, 0.5148, 0.4406], ["Ge", 0.2142, 0.7434, 0.4375], ["Ge", 0.4943, 0.0299, 0.4344], ["Ge", 0.7162, 0.2232, 0.4321], ["Ge", 0.4869, 0.4612, 0.4403], ["Ge", 0.765, 0.7762, 0.4368], ["Ge", 0.1257, 0.3816, 0.3918], ["Ge", 0.3693, 0.1312, 0.3861], ["Ge", 0.1157, 0.867, 0.3866], ["Ge", 0.3767, 0.6266, 0.4007], ["Ge", 0.6178, 0.3704, 0.3889], ["Ge", 0.8705, 0.1215, 0.3917], ["Ge", 0.616, 0.88, 0.3945], ["Ge", 0.8735, 0.6207, 0.3966], ["Ge", 0.9992, 0.2509, 0.3493], ["Ge", 0.2456, 0.9973, 0.3465], ["Ge", 0.9904, 0.7407, 0.3465], ["Ge", 0.2553, 0.5049, 0.3497], ["Ge", 0.4981, 0.2493, 0.3442], ["Ge", 0.7451, 0.998, 0.348], ["Ge", 0.497, 0.7479, 0.3511], ["Ge", 0.7499, 0.4999, 0.3495], ["Ge", 0.125, 0.125, 0.3031], ["Ge", 0.375, 0.375, 0.3031], ["Ge", 0.125, 0.625, 0.3031], ["Ge", 0.375, 0.875, 0.3031], ["Ge", 0.625, 0.125, 0.3031], ["Ge", 0.875, 0.375, 0.3031], ["Ge", 0.625, 0.625, 0.3031], ["Ge", 0.875, 0.875, 0.3031], ["Ge", 0.0, 0.0, 0.2598], ["Ge", 0.25, 0.25, 0.2598], ["Ge", 0.0, 0.5, 0.2598], ["Ge", 0.25, 0.75, 0.2598], ["Ge", 0.5, 0.0, 0.2598], ["Ge", 0.75, 0.25, 0.2598], ["Ge", 0.5, 0.5, 0.2598], ["Ge", 0.75, 0.75, 0.2598], ["Ge", 0.125, 0.375, 0.2165], ["Ge", 0.375, 0.125, 0.2165], ["Ge", 0.125, 0.875, 0.2165], ["Ge", 0.375, 0.625, 0.2165], ["Ge", 0.625, 0.375, 0.2165], ["Ge", 0.875, 0.125, 0.2165], ["Ge", 0.625, 0.875, 0.2165], ["Ge", 0.875, 0.625, 0.2165], ["Ge", 0.0, 0.25, 0.1732], ["Ge", 0.25, 0.0, 0.1732], ["Ge", 0.0, 0.75, 0.1732], ["Ge", 0.25, 0.5, 0.1732], ["Ge", 0.5, 0.25, 0.1732], ["Ge", 0.75, 0.0, 0.1732], ["Ge", 0.5, 0.75, 0.1732], ["Ge", 0.75, 0.5, 0.1732], ["Ge", 0.125, 0.125, 0.1299], ["Ge", 0.375, 0.375, 0.1299], ["Ge", 0.125, 0.625, 0.1299], ["Ge", 0.375, 0.875, 0.1299], ["Ge", 0.625, 0.125, 0.1299], ["Ge", 0.875, 0.375, 0.1299], ["Ge", 0.625, 0.625, 0.1299], ["Ge", 0.875, 0.875, 0.1299], ["Ge", 0.0044, 0.9947, 0.0852], ["Ge", 0.2538, 0.2503, 0.0863], ["Ge", 0.0053, 0.498, 0.0875], ["Ge", 0.2501, 0.7482, 0.0873], ["Ge", 0.5029, 0.0008, 0.0862], ["Ge", 0.7468, 0.2515, 0.0877], ["Ge", 0.5008, 0.5011, 0.0845], ["Ge", 0.7536, 0.7481, 0.0861], ["Ge", 0.144, 0.3899, 0.0436], ["Ge", 0.383, 0.1323, 0.0439], ["Ge", 0.1334, 0.8694, 0.0418], ["Ge", 0.3709, 0.6286, 0.0419], ["Ge", 0.623, 0.3694, 0.0422], ["Ge", 0.8724, 0.1238, 0.047], ["Ge", 0.6375, 0.8815, 0.0435], ["Ge", 0.8769, 0.6164, 0.0455], ["Ge", 0.9928, 0.2706, 0.0138], ["Ge", 0.2791, 0.9864, 0.0024], ["Ge", 0.0093, 0.7307, 0.0037], ["Ge", 0.2692, 0.4971, 0.9897], ["Ge", 0.5032, 0.2503, 0.9935], ["Ge", 0.7353, 0.0298, 0.9984], ["Ge", 0.4877, 0.7765, 0.0062], ["Ge", 0.7777, 0.4696, 0.0017], ["O", 0.169, 0.7013, 0.8854], ["Ta", 0.5072, 0.218, 0.747], ["O", 0.1725, 0.4464, 0.7748], ["O", 0.8709, 0.9326, 0.615], ["O", 0.4307, 0.9304, 0.8203], ["O", 0.2854, 0.7291, 0.6415], ["La", 0.1243, 0.9078, 0.7287], ["Ta", 0.5583, 0.5066, 0.7029], ["O", 0.7281, 0.0481, 0.6743], ["O", 0.4103, 0.9021, 0.9869], ["O", 0.561, 0.3384, 0.7112], ["O", 0.1789, 0.3439, 0.6954], ["O", 0.9286, 0.6808, 0.6322], ["O", 0.9948, 0.4281, 0.4826], ["Ta", 0.305, 0.0729, 0.8148], ["O", 0.4683, 0.6855, 0.8048], ["Ta", 0.6468, 0.7997, 0.5347], ["O", 0.521, 0.6908, 0.9629], ["O", 0.5804, 0.3328, 0.9494], ["O", 0.0404, 0.2071, 0.9661], ["O", 0.3585, 0.4282, 0.855], ["Ta", 0.9519, 0.2719, 0.9236], ["Ta", 0.2272, 0.0172, 0.4905], ["O", 0.2534, 0.7552, 0.8107], ["O", 0.5673, 0.0427, 0.9099], ["O", 0.9195, 0.8252, 0.9763], ["O", 0.6737, 0.4905, 0.6605], ["O", 0.0019, 0.8507, 0.8252], ["O", 0.0574, 0.5576, 0.8441], ["O", 0.645, 0.4647, 0.5693], ["O", 0.5322, 0.8419, 0.7426], ["O", 0.5029, 0.2745, 0.8809], ["O", 0.7393, 0.5252, 0.9526], ["O", 0.3966, 0.8527, 0.9032], ["Ta", 0.3975, 0.0083, 0.9177], ["O", 0.9445, 0.1197, 0.5625], ["La", 0.1519, 0.3493, 0.8461], ["O", 0.2854, 0.9744, 0.7676], ["O", 0.6253, 0.2823, 0.7889], ["O", 0.2554, 0.0232, 0.9514], ["Ta", 0.6624, 0.3532, 0.524], ["O", 0.9694, 0.4484, 0.7029], ["Ta", 0.4027, 0.773, 0.6772], ["O", 0.77, 0.2807, 0.4792], ["O", 0.589, 0.2256, 0.5409], ["O", 0.489, 0.5183, 0.9139], ["O", 0.3447, 0.2267, 0.7237], ["O", 0.0532, 0.0347, 0.475], ["Ta", 0.2829, 0.3928, 0.738], ["O", 0.7138, 0.2225, 0.8646], ["O", 0.2488, 0.2986, 0.9064], ["O", 0.0989, 0.8123, 0.597], ["O", 0.7563, 0.9381, 0.7483], ["O", 0.6324, 0.1386, 0.9818], ["Ta", 0.7386, 0.4066, 0.6134], ["O", 0.8007, 0.2019, 0.75], ["O", 0.3707, 0.1918, 0.6365], ["Ta", 0.7773, 0.2154, 0.8109], ["Ta", 0.7611, 0.9377, 0.8079], ["Ta", 0.6291, 0.1963, 0.9169], ["O", 0.7145, 0.7353, 0.5851], ["O", 0.4978, 0.9045, 0.6669], ["La", 0.3762, 0.6704, 0.8737], ["O", 0.2136, 0.1891, 0.476], ["O", 0.1191, 0.6331, 0.4579], ["Ta", 0.8521, 0.1275, 0.703], ["Ta", 0.8516, 0.8571, 0.9231], ["O", 0.7225, 0.8074, 0.6763], ["Ta", 0.0313, 0.3864, 0.6556], ["Ta", 0.4028, 0.8235, 0.7802], ["O", 0.3699, 0.3657, 0.4547], ["O", 0.1248, 0.2462, 0.6306], ["O", 0.2103, 0.0266, 0.5446], ["La", 0.0776, 0.0163, 0.6006], ["O", 0.5923, 0.4728, 0.8307], ["Ta", 0.8106, 0.7885, 0.6277], ["O", 0.3804, 0.4986, 0.7102], ["Ta", 0.2467, 0.1903, 0.6674], ["Ta", 0.6366, 0.9301, 0.7056], ["Ta", 0.0967, 0.7142, 0.8218], ["O", 0.7979, 0.232, 0.9326], ["Ta", 0.0008, 0.0028, 0.8573], ["O", 0.3927, 0.0175, 0.4754], ["O", 0.1928, 0.0331, 0.6718], ["O", 0.9339, 0.6937, 0.9058], ["O", 0.4948, 0.7847, 0.5367], ["O", 0.0817, 0.7648, 0.6849], ["O", 0.0787, 0.6305, 0.9686], ["O", 0.9262, 0.2349, 0.6709], ["O", 0.0492, 0.6782, 0.7704], ["O", 0.8056, 0.3167, 0.5557], ["O", 0.8743, 0.8779, 0.4543], ["O", 0.153, 0.0138, 0.8391], ["La", 0.9523, 0.4909, 0.7698], ["O", 0.9687, 0.0265, 0.7175], ["O", 0.5108, 0.6529, 0.6761], ["O", 0.3421, 0.0852, 0.8727], ["O", 0.4323, 0.1876, 0.9459], ["O", 0.4438, 0.1744, 0.8025], ["O", 0.2568, 0.5157, 0.9355], ["O", 0.1148, 0.5238, 0.6365], ["O", 0.6946, 0.262, 0.6278], ["O", 0.2192, 0.8517, 0.4766], ["O", 0.3783, 0.3804, 0.9815], ["O", 0.5762, 0.4495, 0.4844], ["O", 0.894, 0.3274, 0.8149], ["O", 0.6807, 0.7946, 0.8097], ["O", 0.0088, 0.9378, 0.9085], ["Ta", 0.6258, 0.6185, 0.9258], ["O", 0.9005, 0.3772, 0.9866], ["Ta", 0.11, 0.6972, 0.6359], ["O", 0.5561, 0.0777, 0.7273], ["O", 0.7877, 0.9927, 0.9496], ["O", 0.6192, 0.5661, 0.7502], ["O", 0.6799, 0.9565, 0.541], ["O", 0.9036, 0.4228, 0.6198], ["Ta", 0.6478, 0.6276, 0.8099], ["La", 0.9674, 0.246, 0.5104], ["La", 0.7452, 0.1087, 0.5817], ["O", 0.0097, 0.4252, 0.909], ["O", 0.6077, 0.1252, 0.4523], ["O", 0.3151, 0.7827, 0.7256], ["O", 0.8013, 0.5893, 0.8043], ["O", 0.8888, 0.072, 0.8143], ["O", 0.8228, 0.9187, 0.8666], ["O", 0.4141, 0.3784, 0.7765], ["Ta", 0.3903, 0.3631, 0.9198], ["O", 0.7015, 0.7341, 0.4836], ["O", 0.6201, 0.6573, 0.8698], ["O", 0.7179, 0.7632, 0.9309], ["Ta", 0.4899, 0.3499, 0.8279], ["Ta", 0.0607, 0.5982, 0.9104], ["O", 0.0008, 0.1775, 0.8803], ["O", 0.6605, 0.0549, 0.8132], ["O", 0.2186, 0.2096, 0.8033]]}, "structure_after_r2scan": {"lattice_angstrom": [[11.361, 0.0, 0.0], [0.0, 11.361, 0.0], [0.0, 0.0, 32.801]], "sites_fractional": [["Ge", 0.9849, 0.9719, 0.4285], ["Ge", 0.27, 0.2656, 0.4301], ["Ge", 0.0297, 0.5133, 0.4369], ["Ge", 0.2181, 0.7399, 0.4336], ["Ge", 0.5005, 0.0292, 0.4315], ["Ge", 0.723, 0.2218, 0.4284], ["Ge", 0.4923, 0.4574, 0.438], ["Ge", 0.77, 0.7744, 0.4341], ["Ge", 0.1293, 0.3804, 0.3897], ["Ge", 0.3731, 0.1298, 0.3847], ["Ge", 0.1194, 0.8644, 0.3842], ["Ge", 0.3826, 0.6251, 0.4], ["Ge", 0.6218, 0.3692, 0.3871], ["Ge", 0.8759, 0.1205, 0.3896], ["Ge", 0.6194, 0.8775, 0.3936], ["Ge", 0.8755, 0.6195, 0.3953], ["Ge", 0.0013, 0.2517, 0.3474], ["Ge", 0.2472, 0.9978, 0.3453], ["Ge", 0.9902, 0.74, 0.3452], ["Ge", 0.2584, 0.5058, 0.3486], ["Ge", 0.4994, 0.25, 0.343], ["Ge", 0.7463, 0.9978, 0.347], ["Ge", 0.4986, 0.7479, 0.3497], ["Ge", 0.7511, 0.5008, 0.3478], ["Ge", 0.125, 0.125, 0.3031], ["Ge", 0.375, 0.375, 0.3031], ["Ge", 0.125, 0.625, 0.3031], ["Ge", 0.375, 0.875, 0.3031], ["Ge", 0.625, 0.125, 0.3031], ["Ge", 0.875, 0.375, 0.3031], ["Ge", 0.625, 0.625, 0.3031], ["Ge", 0.875, 0.875, 0.3031], ["Ge", 0.0, 0.0, 0.2598], ["Ge", 0.25, 0.25, 0.2598], ["Ge", 0.0, 0.5, 0.2598], ["Ge", 0.25, 0.75, 0.2598], ["Ge", 0.5, 0.0, 0.2598], ["Ge", 0.75, 0.25, 0.2598], ["Ge", 0.5, 0.5, 0.2598], ["Ge", 0.75, 0.75, 0.2598], ["Ge", 0.125, 0.375, 0.2165], ["Ge", 0.375, 0.125, 0.2165], ["Ge", 0.125, 0.875, 0.2165], ["Ge", 0.375, 0.625, 0.2165], ["Ge", 0.625, 0.375, 0.2165], ["Ge", 0.875, 0.125, 0.2165], ["Ge", 0.625, 0.875, 0.2165], ["Ge", 0.875, 0.625, 0.2165], ["Ge", 0.0, 0.25, 0.1732], ["Ge", 0.25, 0.0, 0.1732], ["Ge", 0.0, 0.75, 0.1732], ["Ge", 0.25, 0.5, 0.1732], ["Ge", 0.5, 0.25, 0.1732], ["Ge", 0.75, 0.0, 0.1732], ["Ge", 0.5, 0.75, 0.1732], ["Ge", 0.75, 0.5, 0.1732], ["Ge", 0.125, 0.125, 0.1299], ["Ge", 0.375, 0.375, 0.1299], ["Ge", 0.125, 0.625, 0.1299], ["Ge", 0.375, 0.875, 0.1299], ["Ge", 0.625, 0.125, 0.1299], ["Ge", 0.875, 0.375, 0.1299], ["Ge", 0.625, 0.625, 0.1299], ["Ge", 0.875, 0.875, 0.1299], ["Ge", 0.0027, 0.9958, 0.0851], ["Ge", 0.2527, 0.2516, 0.0857], ["Ge", 0.0021, 0.5005, 0.0871], ["Ge", 0.2493, 0.7485, 0.0865], ["Ge", 0.5005, 0.0026, 0.0857], ["Ge", 0.7455, 0.2508, 0.0869], ["Ge", 0.5002, 0.5002, 0.0841], ["Ge", 0.7509, 0.7499, 0.0864], ["Ge", 0.1384, 0.3893, 0.0426], ["Ge", 0.3781, 0.131, 0.0415], ["Ge", 0.1309, 0.8706, 0.0408], ["Ge", 0.3685, 0.6255, 0.0403], ["Ge", 0.6182, 0.3664, 0.0404], ["Ge", 0.8677, 0.1199, 0.0447], ["Ge", 0.6343, 0.8816, 0.0425], ["Ge", 0.8714, 0.6184, 0.0445], ["Ge", 0.9885, 0.2685, 0.0135], ["Ge", 0.2771, 0.9833, 0.9997], ["Ge", 0.0026, 0.7352, 0.0038], ["Ge", 0.2621, 0.4945, 0.9886], ["Ge", 0.4996, 0.2438, 0.991], ["Ge", 0.7308, 0.025, 0.9955], ["Ge", 0.4849, 0.7756, 0.0054], ["Ge", 0.7726, 0.4699, 0.0011], ["O", 0.1749, 0.7008, 0.8846], ["Ta", 0.5118, 0.2057, 0.744], ["O", 0.1595, 0.4445, 0.7744], ["O", 0.8729, 0.9174, 0.6113], ["O", 0.425, 0.9393, 0.8127], ["O", 0.2817, 0.7228, 0.6416], ["La", 0.1069, 0.8885, 0.728], ["Ta", 0.5371, 0.4895, 0.7035], ["O", 0.7281, 0.0348, 0.6711], ["O", 0.4072, 0.8979, 0.9842], ["O", 0.5702, 0.3217, 0.709], ["O", 0.1696, 0.3172, 0.6987], ["O", 0.9271, 0.6645, 0.6265], ["O", 0.0011, 0.4242, 0.4785], ["Ta", 0.301, 0.0775, 0.8095], ["O", 0.4621, 0.6848, 0.8017], ["Ta", 0.6468, 0.7917, 0.5313], ["O", 0.5257, 0.6966, 0.9608], ["O", 0.5749, 0.3275, 0.9477], ["O", 0.0355, 0.2094, 0.9649], ["O", 0.3592, 0.4258, 0.8518], ["Ta", 0.9406, 0.2795, 0.9254], ["Ta", 0.2324, 0.0146, 0.4873], ["O", 0.2539, 0.7461, 0.8088], ["O", 0.5606, 0.0386, 0.9064], ["O", 0.9154, 0.8295, 0.9747], ["O", 0.6544, 0.48, 0.6589], ["O", 0.0351, 0.8684, 0.8279], ["O", 0.0629, 0.5549, 0.8447], ["O", 0.6511, 0.4534, 0.5671], ["O", 0.5203, 0.8294, 0.7367], ["O", 0.5007, 0.2697, 0.8783], ["O", 0.7321, 0.5201, 0.9512], ["O", 0.3949, 0.8483, 0.898], ["Ta", 0.3928, 0.0017, 0.9134], ["O", 0.9511, 0.1064, 0.5592], ["La", 0.1332, 0.3353, 0.8431], ["O", 0.2633, 0.9705, 0.7671], ["O", 0.625, 0.2782, 0.788], ["O", 0.2533, 0.0167, 0.9482], ["Ta", 0.6725, 0.3453, 0.5208], ["O", 0.9715, 0.4404, 0.7024], ["Ta", 0.3994, 0.7684, 0.6769], ["O", 0.7801, 0.2778, 0.475], ["O", 0.5977, 0.2171, 0.5362], ["O", 0.4789, 0.5137, 0.9143], ["O", 0.3542, 0.2052, 0.72], ["O", 0.0594, 0.0316, 0.4712], ["Ta", 0.2669, 0.3599, 0.7436], ["O", 0.7138, 0.2179, 0.8633], ["O", 0.2436, 0.301, 0.9017], ["O", 0.1005, 0.7935, 0.5932], ["O", 0.7509, 0.9248, 0.7467], ["O", 0.6222, 0.1294, 0.9791], ["Ta", 0.7305, 0.4011, 0.6147], ["O", 0.793, 0.1926, 0.7481], ["O", 0.3621, 0.1728, 0.6328], ["Ta", 0.7751, 0.2152, 0.8088], ["Ta", 0.75, 0.9339, 0.806], ["Ta", 0.6243, 0.1912, 0.9147], ["O", 0.7093, 0.7261, 0.5824], ["O", 0.5029, 0.892, 0.662], ["La", 0.3764, 0.6593, 0.8707], ["O", 0.2168, 0.1871, 0.4731], ["O", 0.1221, 0.6315, 0.4539], ["Ta", 0.8463, 0.1192, 0.7012], ["Ta", 0.8573, 0.8551, 0.9202], ["O", 0.7262, 0.7946, 0.6739], ["Ta", 0.0288, 0.3736, 0.6549], ["Ta", 0.3946, 0.8205, 0.7765], ["O", 0.3713, 0.3669, 0.4515], ["O", 0.1233, 0.2384, 0.6304], ["O", 0.2135, 0.02, 0.5414], ["La", 0.0814, 0.999, 0.597], ["O", 0.5953, 0.4685, 0.8289], ["Ta", 0.8103, 0.7742, 0.6241], ["O", 0.3696, 0.46, 0.7078], ["Ta", 0.2451, 0.1738, 0.6666], ["Ta", 0.6365, 0.9171, 0.7013], ["Ta", 0.1002, 0.7148, 0.8242], ["O", 0.7883, 0.2303, 0.9336], ["Ta", 0.9952, 0.0166, 0.8551], ["O", 0.398, 0.0171, 0.4722], ["O", 0.1869, 0.0179, 0.6696], ["O", 0.9484, 0.7038, 0.9043], ["O", 0.4951, 0.7753, 0.5296], ["O", 0.0703, 0.7498, 0.6816], ["O", 0.0707, 0.6329, 0.9697], ["O", 0.9214, 0.2258, 0.6693], ["O", 0.0392, 0.6908, 0.7729], ["O", 0.8151, 0.3048, 0.551], ["O", 0.878, 0.8777, 0.4507], ["O", 0.1372, 0.0763, 0.8332], ["La", 0.948, 0.5002, 0.767], ["O", 0.9634, 0.0206, 0.7164], ["O", 0.4935, 0.6386, 0.6771], ["O", 0.3342, 0.075, 0.8677], ["O", 0.4258, 0.185, 0.9429], ["O", 0.4419, 0.1713, 0.8005], ["O", 0.235, 0.521, 0.9352], ["O", 0.1145, 0.5086, 0.6343], ["O", 0.6912, 0.2518, 0.6243], ["O", 0.226, 0.8509, 0.4716], ["O", 0.3674, 0.3785, 0.9774], ["O", 0.5842, 0.4428, 0.4813], ["O", 0.8926, 0.3287, 0.8105], ["O", 0.6648, 0.7954, 0.8097], ["O", 0.003, 0.9555, 0.9072], ["Ta", 0.6229, 0.618, 0.9241], ["O", 0.895, 0.3761, 0.986], ["Ta", 0.1082, 0.6818, 0.6332], ["O", 0.5599, 0.0639, 0.7247], ["O", 0.7756, 0.9852, 0.946], ["O", 0.6008, 0.5576, 0.7499], ["O", 0.6802, 0.9483, 0.5374], ["O", 0.8967, 0.4121, 0.6212], ["Ta", 0.6368, 0.6245, 0.807], ["La", 0.978, 0.2436, 0.5087], ["La", 0.7507, 0.1007, 0.5775], ["O", 0.0017, 0.4303, 0.9089], ["O", 0.6145, 0.1245, 0.4482], ["O", 0.3033, 0.7806, 0.7245], ["O", 0.7925, 0.5982, 0.7999], ["O", 0.8815, 0.0715, 0.812], ["O", 0.8292, 0.9133, 0.862], ["O", 0.4215, 0.3741, 0.7729], ["Ta", 0.389, 0.3572, 0.9166], ["O", 0.7109, 0.7287, 0.4812], ["O", 0.604, 0.6519, 0.8677], ["O", 0.7271, 0.7518, 0.9242], ["Ta", 0.489, 0.3478, 0.8248], ["Ta", 0.0695, 0.5961, 0.9118], ["O", 0.9834, 0.1897, 0.8799], ["O", 0.6532, 0.0543, 0.8102], ["O", 0.2329, 0.2327, 0.7884]]}, "definitions": "The barrier for holes is the channel's valence edge less the insulator's, and that for electrons is the insulator's conduction edge less the channel's. By our own rule, the glass's valence edge passes over one filled level for every 20 anions, which in oxides usually puts it 0.2 to 0.7 eV under the highest, and with nitrogen can put it further. Its conduction edge passes over up to as many empty levels that are spread over fewer than ten atoms.", "run_times": ["r²SCAN and HSE06 on the channel's crystal in our DFT code (8 atoms): 44 s on 16 vCPUs (Intel Xeon).", "melt, quench and vibrations of the glass with PET-MAD, 6 runs (99 atoms): 1,501 to 2,446 s each on 4 vCPUs (AMD EPYC).", "r²SCAN relaxation of the glass in our DFT code, 6 runs (99 atoms): 170 to 598 s each on 16 vCPUs (AMD EPYC, Intel Xeon).", "levels of the glass in our DFT code, once with HSE06 and twice with dielectric-dependent PBE0, 6 runs (99 atoms): 294 to 474 s each on 16 vCPUs (AMD EPYC, Intel Xeon).", "melt and quench of the insulator on the channel with PET-MAD, 10 runs (223 atoms): 635 to 1,416 s each on 16 vCPUs (AMD EPYC, Intel Xeon).", "r²SCAN relaxation of the stack in our DFT code, 10 runs (223 atoms): 253 to 836 s each on 16 vCPUs (AMD EPYC, Intel Xeon)."]}